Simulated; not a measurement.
{"formula": "NaLiInBr3", "space_group": "P2_1/m", "property": "band gap", "method": {"name": "HSE06, without phonons or spin–orbit coupling, but for the values that name the coupling", "program": "dft", "known_error": "In our tests on 31 oxides and halides of Zn, Cd, Ga, In, Ge, Sn or Sb, HSE06's gap was nearly always narrower than the measured one, by 0.55 eV on average."}, "notes": ["HSE06's band edges were sought on its k-mesh, at points where the ground state's bands lie at or near their edges, and where its own levels pointed to a narrower gap. So a place that symmetry doesn't fix is usually taken from those bands, and is only rough.", "Coordinates of k are in the reciprocal axes of the conventional cell."], "structure": {"cell": {"a": 8.754, "b": 4.322, "c": 9.502, "beta": 104.26}, "sites": [["Na", "2e", 0.1625, 0.25, 0.1403], ["Li", "2e", 0.589, 0.25, 0.6099], ["In", "2e", 0.7031, 0.25, 0.2204], ["Br", "2e", 0.0546, 0.25, 0.8274], ["Br", "2e", 0.3044, 0.25, 0.4618], ["Br", "2e", 0.6112, 0.25, 0.8766]], "relaxed_in": "r²SCAN+rVV10", "starting_structure": "a calculated one from the Alexandria database"}, "values": {"band_gap_eV": 3.74, "gap_type": "indirect", "valence_top_at": "near k = (0.5, 0.15, −0.49)", "conduction_bottom_at": "zone-boundary point k = (0.5, 0, −0.5)", "least_direct_gap_eV": 3.78, "least_direct_gap_at": "zone-boundary point k = (0.5, 0, −0.5)", "band_gap_with_spin_orbit_eV": 3.71}, "ground_state": {"method": "r²SCAN+rVV10", "program": "dft", "energy_above_hull_meV_per_atom": 51, "band_gap_eV": 3.34, "magnetic_order": "none"}, "notes_on_the_results": {"notes": ["At their nearest, the two edges' k-points lie 0.22 Å⁻¹ apart.", "The gap with spin–orbit coupling is HSE06's, less the 0.03 eV that the coupling takes from the gap in r²SCAN on this structure."]}, "run_times": {"this_property": ["HSE06 single point with band energies (12 atoms, 18 k-points, bands at 6 k-points): 22 s on 16 vCPUs (Intel Xeon).", "r²SCAN single point, 2 runs (12 atoms): 7 s (30 k-points) and 15 s (120 k-points) on 4 vCPUs (Intel Xeon).", "r²SCAN single point with band energies, 2 runs (12 atoms, 30 k-points): 9 s (bands at 86 k-points) and 10 s (bands at 46 k-points) on 16 vCPUs (Intel Xeon).", "r²SCAN single point with band energies (12 atoms, 30 k-points, bands at 41 k-points): 23 s on 4 vCPUs (Intel Xeon).", "r²SCAN+SOC single point with band energies (12 atoms, 30 k-points, with a search for the band edges over many further k-points): 13 s on 16 vCPUs (Intel Xeon).", "Together these used 17 vCPU-minutes.", "Of these, the runs added for a study of the band edges with spin–orbit coupling (methods run: r²SCAN, r²SCAN+SOC) used 12 vCPU-minutes.", "A calculation may also rest on runs that weren't added for it."]}}